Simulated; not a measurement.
{"material": "amorphous Si₆₂Al₃₂Sr₆ oxide", "family": "silicate glasses and oxynitrides", "design": {"base": "Si", "second": "Al", "second_percent": 32, "third": "Sr", "third_percent": 6, "fourth": null, "fourth_percent": 0, "nitrogen": 0}, "nominal_atomic_percent": {"Al": 11.51, "O": 64.03, "Si": 22.3, "Sr": 2.16}, "method": "One cell of this glass, which learned potentials quenched from the melt and DFT then relaxed. One cell's values scatter about the glass's. Springs kept the hot anions from pairing. So fast a quench leaves more disorder than a real glass has, and the composition may really crystallise or unmix. VASP then calculated the cells in r²SCAN+rVV10 at one k-point, without spin. A cell counts as relaxed if no force is over 0.15 eV/Å. A learned potential proposes how the ions follow a strain or a field, and directions in which it slides are pinned. That can leave one cell's modulus a fifth too high. The moduli are Voigt's averages, an upper bound. Neighbours are counted within 1.32 times the cation's usual distance to its three nearest anions, and their means are over the cations. The mean bond length averages each kind of bond's median. The formation energy is from the elements' crystals and molecules, whose runs had their own cutoff and k-meshes, with no correction. The electrons' responses are plain r²SCAN's. The spectrum is of independent electrons on a finer mesh, with the empty bands raised by HSE06's shift. Tauc's line is fitted where α is 30,000 to 200,000 per cm, and no gap is given where it ends well below the cells' lowest transitions. The index is at 633 nm, from ε∞ in a finite field, with that spectrum's dispersion.", "check_against_measurements": {"summary": "Against measurements on dense films and bulk glasses of oxides and oxynitrides, this method's mean error, and its root-mean-square error in a change, were: density 1% low and 5% (45 cases); Young's modulus 18% low and 21% (29 cases); index 1% high and 3% (34 cases); dielectric constant κ 3% low and 37% (76 cases); Tauc gap 13% low and 23% (31 cases, and 1 with no value). Over amorphous materials of all sorts, they were 1% high and 2% for 50 bond lengths, and 1% high and 13% for 53 coordination numbers. No formation energy or thermal conductivity was compared.", "properties": {"density": {"bar": "met", "least_change_taken_as_resolved": "12%"}, "Young's modulus": {"bar": "missed, with an error in a change of 21% (23% among films), against a bar of 11% and 64% for predicting no change", "least_change_taken_as_resolved": "26%"}, "refractive index": {"bar": "missed, with an error in a change of 4.1% among films, against a bar of 3.5% and 19% for predicting no change", "least_change_taken_as_resolved": "7%"}, "dielectric constant κ": {"bar": "missed, with an error in a change of 37% (45% among films), against a bar of 15% and 90% for predicting no change", "least_change_taken_as_resolved": "57%"}, "Tauc gap": {"bar": "missed, with an error in a change of 23%, against a bar of 9% and 39% for predicting no change", "least_change_taken_as_resolved": "26%"}, "mean bond length": {"bar": "missed, with an error in a change of 2.7% among films, against a bar of 2% and 22% for predicting no change", "least_change_taken_as_resolved": "4%"}, "mean coordination number": {"bar": "missed, with an error in a change of 13% (15% among films), against a bar of 10% and 69% for predicting no change", "least_change_taken_as_resolved": "17%"}}}, "atoms_in_the_cell": {"Al": 12, "O": 66, "Si": 23, "Sr": 2}, "density_g_per_cm3": 2.547, "youngs_modulus_gpa": 73.547, "mean_coordination": 4.243, "mean_bond_length_angstrom": 1.784, "formation_energy_ev_per_atom": -3.048, "static_dielectric_constant": 5.297, "refractive_index": 1.525, "tauc_gap_ev": 6.499, "bulk_modulus_gpa": 42.07, "shear_modulus_gpa": 30.426, "electronic_dielectric_constant": 2.296, "hse06_gap_between_levels_at_gamma_ev": 5.534, "failures": [], "structure_from_the_learned_potential": {"cubic_cell_side_angstrom": 11.341, "positions_angstrom": {"Al": [[8.931, 2.348, 1.113], [6.79, 0.798, 2.909], [9.639, 7.897, 2.198], [6.591, 4.864, 0.542], [2.631, 4.768, 3.374], [0.737, 2.688, 4.942], [3.656, 0.735, 2.864], [6.744, 5.622, 8.741], [3.652, 1.971, 5.875], [10.24, 1.105, 9.726], [9.035, 3.916, 10.313], [4.821, 6.781, 10.237]], "O": [[3.298, 5.965, 4.497], [6.522, 3.608, 3.85], [2.048, 1.017, 2.292], [7.797, 3.1, 6.414], [8.06, 3.874, 0.433], [2.989, 10.488, 10.08], [3.348, 6.334, 10.894], [9.82, 2.442, 10.834], [0.187, 7.681, 7.321], [0.658, 10.066, 0.016], [9.557, 6.111, 7.769], [4.141, 10.592, 2.064], [1.024, 9.57, 8.817], [7.832, 1.042, 1.566], [1.118, 3.717, 3.37], [3.946, 0.912, 7.349], [5.04, 8.581, 10.347], [9.979, 9.768, 7.699], [8.398, 10.683, 5.857], [10.153, 5.395, 10.197], [10.665, 3.588, 5.443], [9.559, 9.341, 1.163], [5.26, 1.625, 2.575], [1.519, 8.27, 5.211], [0.469, 5.889, 5.495], [10.287, 7.975, 9.574], [6.66, 10.57, 3.737], [9.068, 5.784, 5.292], [4.952, 6.563, 8.446], [2.427, 5.733, 1.97], [10.902, 0.119, 1.904], [5.212, 2.792, 5.962], [2.559, 6.715, 7.138], [9.246, 1.712, 8.371], [5.449, 3.955, 1.408], [8.061, 7.962, 2.932], [11.123, 8.005, 3.093], [5.91, 10.96, 6.402], [5.793, 6.722, 3.737], [10.06, 2.788, 2.338], [9.74, 6.656, 1.0], [3.918, 8.523, 3.729], [10.517, 9.418, 5.159], [7.145, 1.353, 4.677], [7.054, 5.894, 7.047], [7.872, 3.891, 8.927], [9.621, 11.158, 10.793], [0.916, 6.878, 0.13], [3.777, 8.889, 8.056], [0.612, 0.687, 9.604], [2.163, 2.79, 5.863], [0.056, 4.523, 0.963], [0.255, 1.165, 4.288], [4.672, 7.679, 5.974], [6.815, 6.388, 1.265], [1.221, 10.219, 3.618], [10.433, 5.223, 3.323], [5.908, 5.343, 10.311], [3.806, 3.497, 3.431], [8.454, 8.095, 6.357], [5.391, 10.788, 9.028], [6.595, 1.568, 8.164], [7.88, 6.748, 9.597], [5.703, 8.576, 1.831], [3.702, 0.724, 4.605], [3.018, 8.24, 1.288]], "Si": [[10.48, 5.088, 4.948], [0.389, 8.955, 4.195], [10.555, 10.498, 0.642], [6.639, 2.85, 5.295], [8.463, 6.476, 6.589], [11.081, 4.005, 2.475], [7.922, 2.513, 7.935], [6.646, 7.365, 2.501], [4.01, 7.374, 7.418], [5.249, 3.298, 2.817], [1.351, 10.646, 10.003], [9.34, 9.444, 6.235], [11.065, 8.775, 8.38], [9.432, 6.639, 9.279], [4.139, 9.013, 2.166], [4.392, 7.109, 4.449], [1.225, 7.049, 6.275], [0.759, 0.374, 3.002], [10.971, 5.943, 0.339], [5.44, 0.493, 7.754], [4.25, 9.676, 9.441], [2.436, 6.78, 0.782], [7.006, 11.098, 5.218]], "Sr": [[3.301, 10.076, 5.693], [7.365, 9.88, 0.266]]}}, "structure_relaxed_by_dft": {"cubic_cell_side_angstrom": 11.279, "positions_angstrom": {"Al": [[8.912, 2.372, 1.147], [6.713, 0.718, 2.831], [9.631, 7.813, 2.238], [6.619, 4.892, 0.538], [2.612, 4.766, 3.352], [0.708, 2.725, 4.956], [3.591, 0.829, 2.872], [6.677, 5.514, 8.656], [3.61, 2.022, 5.913], [10.24, 1.073, 9.691], [9.021, 3.841, 10.227], [4.736, 6.631, 10.15]], "O": [[3.262, 5.912, 4.512], [6.481, 3.631, 3.847], [1.978, 1.103, 2.296], [7.773, 3.079, 6.366], [8.088, 3.922, 0.431], [3.028, 10.373, 10.085], [3.254, 6.247, 10.813], [9.802, 2.398, 10.811], [0.178, 7.637, 7.343], [0.71, 10.04, 0.148], [9.493, 6.018, 7.659], [4.037, 10.581, 2.147], [1.023, 9.468, 8.906], [7.813, 1.157, 1.631], [1.108, 3.751, 3.385], [3.934, 0.926, 7.348], [5.052, 8.406, 10.247], [9.976, 9.788, 7.654], [8.345, 10.679, 5.843], [10.119, 5.351, 10.092], [10.556, 3.637, 5.393], [9.54, 9.239, 1.196], [5.219, 1.64, 2.537], [1.517, 8.285, 5.241], [0.422, 5.925, 5.442], [10.114, 7.954, 9.51], [6.593, 10.464, 3.731], [8.974, 5.853, 5.175], [4.895, 6.424, 8.368], [2.38, 5.782, 1.989], [10.77, 0.155, 1.939], [5.162, 2.857, 5.976], [2.532, 6.635, 7.095], [9.256, 1.735, 8.344], [5.463, 4.051, 1.435], [8.053, 7.833, 2.98], [11.145, 7.922, 3.076], [5.841, 10.846, 6.372], [5.732, 6.637, 3.649], [10.047, 2.813, 2.356], [9.632, 6.644, 0.932], [3.863, 8.448, 3.694], [10.406, 9.326, 5.095], [7.005, 1.339, 4.656], [6.985, 5.841, 6.972], [7.825, 3.864, 8.87], [9.635, 11.013, 10.683], [0.872, 6.918, 0.116], [3.749, 8.795, 8.011], [0.685, 0.68, 9.599], [2.116, 2.843, 5.905], [0.082, 4.538, 0.931], [0.227, 1.195, 4.324], [4.671, 7.617, 5.926], [6.8, 6.509, 1.124], [1.197, 10.208, 3.613], [10.373, 5.277, 3.248], [5.887, 5.267, 10.245], [3.768, 3.485, 3.365], [8.378, 8.097, 6.42], [5.391, 10.652, 8.966], [6.603, 1.509, 8.1], [7.826, 6.702, 9.499], [5.683, 8.586, 1.838], [3.648, 0.81, 4.614], [3.034, 8.238, 1.216]], "Si": [[10.385, 5.129, 4.876], [0.401, 8.921, 4.179], [10.485, 10.436, 0.684], [6.58, 2.85, 5.276], [8.376, 6.464, 6.513], [11.046, 4.034, 2.448], [7.91, 2.478, 7.875], [6.611, 7.366, 2.484], [3.985, 7.292, 7.356], [5.237, 3.303, 2.795], [1.393, 10.576, 10.051], [9.28, 9.438, 6.218], [10.999, 8.759, 8.377], [9.388, 6.553, 9.157], [4.114, 9.008, 2.156], [4.358, 7.048, 4.408], [1.202, 7.034, 6.263], [0.707, 0.426, 3.012], [10.895, 5.939, 0.298], [5.418, 0.454, 7.733], [4.257, 9.559, 9.401], [2.395, 6.79, 0.767], [6.935, 11.034, 5.191]], "Sr": [[3.337, 10.05, 5.637], [7.587, 8.774, 11.046]]}}, "run_times": ["melt and quench on the learned potential PET-MAD-S 1.6 (with VASP's single points, to correct its pressure), 6 runs (103 to 105 atoms): 5,933 to 6,843 s each on 4 vCPUs (AMD EPYC).", "r²SCAN+rVV10 relaxation in VASP, 6 runs (103 to 105 atoms): 265 to 1,291 s each on 16 vCPUs (AMD EPYC, Intel Xeon).", "r²SCAN response to a field in VASP, 4 runs (103 atoms): 828 to 1,537 s each on 16 vCPUs (AMD EPYC, Intel Xeon).", "r²SCAN response to a field in VASP (again, by damped steps, as the Born charges had missed their sum rule), 2 runs (103 atoms): 1,850 to 2,104 s each on 16 vCPUs (AMD EPYC).", "r²SCAN+rVV10 force constants in VASP, 4 runs (103 atoms): 561 to 747 s each on 16 vCPUs (AMD EPYC, Intel Xeon).", "r²SCAN+rVV10 elastic constants in VASP, 6 runs (103 to 105 atoms): 858 to 1,340 s each on 16 vCPUs (AMD EPYC, Intel Xeon).", "HSE06 levels in VASP, 4 runs (103 atoms): 147 to 207 s each on 16 vCPUs (AMD EPYC, Intel Xeon).", "r²SCAN optical spectrum in VASP, 4 runs (103 atoms): 450 to 649 s each on 16 vCPUs (AMD EPYC, Intel Xeon)."]}